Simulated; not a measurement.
{"formula": "MgPdCuAu", "space_group": "F-43m", "property": "relaxed structure and formation energy", "method": {"name": "r²SCAN", "program": "dft", "known_error": "On alloys and other crystals with few anions or none in our tests, it missed measured formation enthalpies by 0.05 eV per atom and volumes by 1.5% on average. Its competing phases and elements may have used any of our builds. Put on one zero, their energies agreed within 0.13 meV per atom in nine of ten, but about one magnetic run in fifty ended in another state."}, "notes": ["A learned potential took the relaxation's first steps, and DFT finished it. No distortion of lower symmetry was looked for, except any that an order of spins or orbitals brings, so the crystal may be unstable against one.", "The values with spin–orbit coupling rest on a further run, with no atom moved. All the others leave it out.", "The hull is built from a list of measured and predicted phases of these elements, in the same method. Most of those were relaxed by a learned potential and then loosely by DFT, which in a few left the potential's cell as it was.", "In our tests the cohesive energies of 22 transition metals missed by 0.4 eV per atom on average, and a compound carries its elements' errors in proportion.", "The states at the Fermi level are averaged over about 0.1 eV.", "The formation energy is relative to hcp Mg, fcc Pd (ferromagnetic in r²SCAN, unlike the real metal; the moments lower that metal by about 10 meV per Pd atom), fcc Cu and fcc Au.", "Our list of phases has no other structure of this formula, so none was compared."], "structure": {"cell": {"a": 6.213}, "sites": [["Mg", "4a", 0, 0, 0], ["Pd", "4c", 0.25, 0.25, 0.25], ["Cu", "4b", 0.5, 0.5, 0.5], ["Au", "4d", 0.75, 0.75, 0.75]], "relaxed_in": "r²SCAN", "before_relaxation": {"source": "a calculated one from the Alexandria database", "space_group": "F-43m", "cell": {"a": 6.292}, "sites": [["Mg", "4a", 0, 0, 0], ["Pd", "4c", 0.25, 0.25, 0.25], ["Cu", "4b", 0.5, 0.5, 0.5], ["Au", "4d", 0.75, 0.75, 0.75]]}}, "values": {"formation_energy_eV_per_atom": -0.403, "energy_above_hull_meV_per_atom": 44, "cohesive_energy_eV_per_atom": 3.68, "band_gap_eV": 0.0, "states_at_fermi_level_per_eV_per_atom": 0.33, "unenhanced_sommerfeld_coefficient_mJ_per_K2_per_mol_of_atoms": 0.77, "density_g_per_cm3": 10.84, "volume_Å3_per_atom": 14.99, "magnetic_order": "none", "formation_energy_with_spin_orbit_eV_per_atom": -0.408, "band_gap_with_spin_orbit_eV": 0.0, "states_at_fermi_level_with_spin_orbit_per_eV_per_atom": 0.34, "dimensions_of_bonding": 3, "is_polar": false, "nearest_neighbours_Å": {"Mg–Au": 2.69, "Mg–Pd": 2.69, "Pd–Cu": 2.69}, "neighbours": {"Mg": "4 Pd at 2.69 Å, 4 Au at 2.69 Å and 6 Cu at 3.11 Å", "Pd": "4 Mg at 2.69 Å, 4 Cu at 2.69 Å and 6 Au at 3.11 Å", "Cu": "4 Pd at 2.69 Å, 4 Au at 2.69 Å and 6 Mg at 3.11 Å", "Au": "4 Mg at 2.69 Å, 4 Cu at 2.69 Å and 6 Pd at 3.11 Å"}, "lowest_mixture_of_other_formulas": [{"formula": "MgPdAu2", "space_group": "P4/mmm", "share_of_atoms": 0.5, "formation_energy_eV_per_atom": -0.536, "structure_is_from": "Alexandria"}, {"formula": "MgPd", "space_group": "Pm-3m", "share_of_atoms": 0.25, "formation_energy_eV_per_atom": -0.717, "structure_is_from": "the Materials Project"}, {"formula": "Cu", "share_of_atoms": 0.25}], "energy_above_that_mixture_meV_per_atom": 44}, "notes_on_the_results": {"notes": ["No lower state came from starting with parallel spins."]}, "run_times": {"relaxation_and_ground_state": ["The learned potential PET-MAD, first guess at the structure, which DFT may not use (4 atoms): 14 s on 4 vCPUs (AMD EPYC).", "r²SCAN single point, 4 runs (4 atoms): from 6 s (8×8×8 k-mesh, spin-polarised, light settings) to 8 s (8×8×8 k-mesh, light settings) on 4 vCPUs (Intel Xeon), summing to 29 s.", "r²SCAN relaxation, 2 runs (4 atoms): 15 s (15×15×15 k-mesh, 4 steps) and 16 s (9×9×9 k-mesh, 5 steps) on 4 vCPUs (Intel Xeon).", "r²SCAN single point with band energies (4 atoms, 9×9×9 k-mesh, bands at 132 k-points): 10 s on 4 vCPUs (Intel Xeon).", "r²SCAN single point with density of states (4 atoms, 13×13×13 k-mesh): 18 s on 4 vCPUs (Intel Xeon).", "r²SCAN+SOC single point with density of states (4 atoms, 13×13×13 k-mesh): 11 s on 16 vCPUs (AMD EPYC).", "Together these used 9.7 vCPU-minutes."]}}